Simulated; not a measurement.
{"material": "amorphous SiO₂/largely crystalline HfO₂ with an oxide layer of 75% Ta and 25% Cs", "family": "dipole layers between amorphous silica and largely crystalline hafnia", "design": {"dopant": "Ta", "codopant": "Cs", "share": 25}, "added_cations_1e14_per_cm2": {"Cs": 1.81, "Ta": 5.44}, "method": "Learned potentials made this structure. NEP89 quenched the two films, and PET-MAD relaxed them, and then, with every mass set to 25 u, melted the middle of the stack at 5000 K, held it at 3200 K for 4.5 ps, cooled it to 1400 K in 9 ps and then to 100 K, and relaxed it. r²SCAN at 500 eV (PAW, Γ point, dipole correction) then relaxed it for up to 12 steps, towards 0.12 eV/Å. Atoms tagged 0 stayed where the potentials put them, and those tagged 2 moved as one body. The undoped stacks' and crystalline oxides' values were calculated beforehand in the DFT code, with the same PAW files. A threshold shift is the vacuum step of a blank, which is the same stack with a layer of HfO₂, less this stack's.", "check_against_measurements": "This method missed its check: for six elements, differences between mean shifts were 0.32 V off, where 0.25 was allowed and predicting no change gives 0.44. That supports a large change's direction, and not its size. The other quantities are unchecked. No measured shift was compared for Cs.", "limits": "There is no silicon channel, gate metal or fixed charge, and the layer was put at the interface by hand. The potentials have no explicit long-range electrostatics. PET-MAD's energies favour large dipoles more than r²SCAN's do, so it probably exaggerates differences between layers. The slab's free faces can set its gap. The melt's height is fixed by an assumed volume for each oxide, which the added thickness mostly repeats.", "note": "This is one small glass. Its step scatters from glass to glass by 0.6 to 1.2 V, depending on the layer, so only the mean of many is a prediction. A state's shares are as the DFT code divides it among the atoms, and another division would give other shares.", "zero_of_the_shifts": "The blank only adds HfO₂ to HfO₂, which should shift nothing, yet its vacuum step lies 0.26 ± 0.05 V from that of the stack with no layer, for an unknown cause. So the zero of these shifts is unsure by about that much, and those from the blank were mostly more negative than the measured ones.", "threshold_shift_of_all_cells_V": {"mean": -0.837, "standard_error": 0.093, "cells": 128, "mean_from_the_stack_with_no_layer": -0.572}, "r2SCAN": {"vacuum_step_hafnia_less_silica_eV": -1.541, "slab_gap_eV": 3.472, "highest_filled_state_shares": {"O": 0.94, "Si": 0.04, "Hf": 0.0, "Cs": 0.01, "Ta": 0.0}, "lowest_empty_state_shares": {"O": 0.38, "Si": 0.0, "Hf": 0.12, "Cs": 0.0, "Ta": 0.5}, "threshold_shift_V": 0.251, "largest_force_left_eV_per_angstrom": 0.104, "dopants": {"Cs": {"effective_coordination_number": 6.68, "oxygen_bond_angstrom": 3.142, "share_of_its_oxygens_on_Si": 0.64, "share_of_its_oxygens_on_Hf": 0.29}, "Ta": {"effective_coordination_number": 4.82, "oxygen_bond_angstrom": 1.922, "share_of_its_oxygens_on_Si": 0.2, "share_of_its_oxygens_on_Hf": 0.6}}, "Si_O_Si_bridges": 45, "oxygens_on_one_Si": 6, "O_O_bonds": 0}, "structure_from_the_learned_potentials": {"cell_angstrom": [10.5, 10.5, 30.0], "elements": "O Si O Si O O O Si Si Si Si O O O O O O O Si O O O O O O O O Si Si O O O Si Si Si Si O O O O O Si O Si Si O O Si O O O Si Si Si O O Si O O O O O O O O O O Si Si O O Si O O O Hf Hf O O O O Hf Hf O O Hf O O O Hf Hf O Hf O O O O O O Hf Hf Hf O Hf Hf O O O O O O O O O Hf Hf Hf O O O O Hf Hf O O O Hf O O Hf O Hf Hf O Hf O O O O Hf O O O O O Cs Ta O Ta Ta O Ta O O O O O O O O O Ta Cs Ta O O O O", "tags": "000111001000100001110011001000101100001100001110000111111100111110111110122111221122221221111121112222111211111111122221222222111121212122122222111111111111111111111111", "positions_angstrom": [[5.39, 8.342, 5.844], [2.246, 3.444, 5.928], [2.34, 6.485, 7.912], [3.548, 8.941, 10.906], [9.047, 5.121, 10.71], [5.965, 9.103, 13.174], [1.194, 2.421, 5.21], [0.856, 8.887, 6.427], [7.695, 4.376, 10.148], [4.861, 2.137, 6.543], [2.404, 6.354, 6.283], [0.125, 1.775, 7.536], [9.257, 10.048, 10.734], [1.341, 10.381, 5.989], [5.27, 7.155, 8.16], [6.27, 3.005, 6.555], [5.158, 4.375, 8.403], [3.106, 3.852, 9.802], [2.036, 1.124, 11.076], [5.511, 6.662, 12.734], [3.773, 2.955, 5.636], [7.704, 4.504, 8.438], [9.252, 0.713, 13.301], [3.872, 4.756, 12.095], [3.962, 6.274, 5.914], [1.108, 8.76, 8.024], [2.458, 8.066, 10.11], [6.443, 4.4, 7.407], [5.823, 9.786, 6.458], [7.312, 9.922, 5.869], [6.983, 0.475, 9.969], [1.628, 7.661, 5.688], [5.454, 5.101, 12.328], [6.547, 1.71, 10.891], [0.986, 2.712, 8.516], [5.941, 8.342, 9.015], [6.418, 5.698, 6.415], [5.719, 9.681, 8.086], [3.238, 0.037, 10.835], [10.17, 8.768, 12.941], [4.353, 1.982, 8.094], [0.433, 1.247, 6.032], [5.031, 0.62, 5.984], [8.786, 10.09, 6.422], [9.984, 10.142, 12.234], [5.015, 8.571, 10.326], [3.522, 8.447, 12.456], [1.553, 7.498, 8.926], [9.752, 8.802, 6.159], [9.444, 0.815, 5.57], [1.853, 4.984, 5.593], [2.671, 3.971, 11.363], [0.108, 5.125, 10.216], [4.796, 7.967, 13.349], [0.9, 0.4, 11.917], [2.512, 2.453, 11.915], [5.893, 0.161, 13.617], [5.209, 2.493, 10.422], [0.121, 3.906, 9.163], [8.699, 10.322, 8.037], [7.506, 8.426, 9.446], [6.422, 5.032, 10.974], [6.0, 4.251, 13.58], [0.373, 6.592, 9.583], [1.528, 1.676, 9.639], [2.088, 3.343, 7.527], [1.241, 4.787, 11.362], [8.178, 9.955, 9.545], [4.428, 3.17, 9.182], [7.728, 2.83, 10.679], [6.19, 1.167, 12.378], [5.295, 6.881, 6.558], [5.748, 6.824, 18.611], [7.851, 0.63, 24.785], [7.523, 9.38, 22.972], [4.912, 6.169, 20.409], [7.911, 0.581, 18.561], [0.896, 7.541, 21.037], [10.292, 0.635, 24.735], [4.994, 9.387, 22.776], [8.919, 2.291, 18.859], [1.934, 4.073, 19.27], [1.16, 4.13, 23.261], [2.6, 4.129, 24.787], [5.041, 7.635, 24.734], [8.996, 5.88, 24.361], [8.347, 5.923, 19.223], [7.851, 4.13, 24.79], [2.273, 2.38, 22.973], [10.022, 2.255, 20.648], [9.701, 6.434, 17.421], [3.832, 0.469, 20.451], [7.684, 3.852, 19.032], [6.159, 0.621, 21.277], [2.601, 0.629, 24.787], [8.87, 4.013, 20.817], [5.387, 5.652, 15.915], [0.971, 0.681, 21.146], [7.523, 2.382, 22.974], [3.745, 5.88, 24.362], [3.746, 9.379, 24.361], [6.41, 4.132, 23.262], [0.535, 5.775, 19.086], [9.849, 5.836, 20.75], [10.193, 9.423, 20.605], [2.273, 9.38, 22.972], [3.421, 2.792, 19.619], [6.249, 7.616, 21.076], [6.541, 2.214, 19.387], [0.927, 4.116, 21.088], [0.908, 2.258, 19.109], [5.841, 4.322, 20.763], [8.94, 0.543, 20.641], [6.797, 4.093, 17.304], [5.081, 2.271, 20.65], [1.159, 0.63, 23.262], [8.997, 2.381, 24.363], [10.292, 4.136, 24.731], [10.246, 2.388, 22.777], [8.872, 7.726, 20.756], [7.851, 7.63, 24.786], [1.16, 7.631, 23.259], [8.996, 9.38, 24.361], [2.6, 7.629, 24.785], [10.244, 9.39, 22.775], [10.244, 5.889, 22.776], [5.108, 9.431, 20.704], [10.45, 2.4, 15.224], [1.369, 9.495, 19.294], [1.939, 7.473, 19.144], [2.273, 5.879, 22.972], [2.282, 0.799, 19.277], [6.41, 7.63, 23.261], [3.732, 8.029, 20.212], [6.41, 0.63, 23.26], [8.015, 7.515, 17.32], [7.523, 5.88, 22.975], [10.292, 7.636, 24.732], [3.116, 5.636, 19.735], [3.746, 2.38, 24.363], [4.995, 2.386, 22.778], [5.041, 4.134, 24.734], [5.041, 0.632, 24.733], [4.994, 5.889, 22.777], [4.291, 7.728, 14.851], [1.542, 9.199, 15.097], [8.688, 1.37, 15.01], [4.506, 0.313, 14.48], [7.597, 7.858, 19.174], [6.094, 3.897, 15.56], [6.492, 9.465, 19.215], [4.814, 0.58, 16.413], [3.179, 7.165, 17.458], [3.251, 0.663, 17.473], [5.121, 9.174, 16.787], [0.584, 7.732, 17.602], [9.454, 4.277, 17.57], [4.867, 2.573, 15.862], [6.996, 0.443, 14.757], [8.896, 0.595, 16.684], [10.41, 5.629, 15.617], [4.817, 7.302, 16.726], [8.546, 6.666, 13.351], [0.213, 3.904, 16.282], [7.81, 3.039, 15.095], [6.33, 0.906, 17.35], [1.812, 3.994, 17.2], [8.965, 9.28, 18.881]]}, "structure_after_r2SCAN": {"cell_angstrom": [10.5, 10.5, 30.0], "elements": "O Si O Si O O O Si Si Si Si O O O O O O O Si O O O O O O O O Si Si O O O Si Si Si Si O O O O O Si O Si Si O O Si O O O Si Si Si O O Si O O O O O O O O O O Si Si O O Si O O O Hf Hf O O O O Hf Hf O O Hf O O O Hf Hf O Hf O O O O O O Hf Hf Hf O Hf Hf O O O O O O O O O Hf Hf Hf O O O O Hf Hf O O O Hf O O Hf O Hf Hf O Hf O O O O Hf O O O O O Cs Ta O Ta Ta O Ta O O O O O O O O O Ta Cs Ta O O O O", "tags": "000111001000100001110011001000101100001100001110000111111100111110111110122111221122221221111121112222111211111111122221222222111121212122122222111111111111111111111111", "positions_angstrom": [[5.39, 8.342, 5.844], [2.246, 3.444, 5.928], [2.34, 6.485, 7.912], [3.562, 8.99, 10.864], [9.075, 5.151, 10.71], [6.159, 9.2, 13.045], [1.194, 2.421, 5.21], [0.856, 8.887, 6.427], [7.739, 4.407, 10.115], [4.861, 2.137, 6.543], [2.404, 6.354, 6.283], [0.125, 1.775, 7.536], [9.333, 9.975, 10.671], [1.341, 10.381, 5.989], [5.27, 7.155, 8.16], [6.27, 3.005, 6.555], [5.158, 4.375, 8.403], [3.134, 3.836, 9.801], [2.086, 1.149, 11.052], [5.572, 6.763, 12.54], [3.773, 2.955, 5.636], [7.704, 4.504, 8.438], [9.31, 0.677, 13.149], [3.921, 4.791, 12.065], [3.962, 6.274, 5.914], [1.108, 8.76, 8.024], [2.458, 8.091, 10.11], [6.443, 4.4, 7.407], [5.823, 9.786, 6.458], [7.312, 9.922, 5.869], [7.046, 0.477, 9.955], [1.628, 7.661, 5.688], [5.506, 5.182, 12.223], [6.647, 1.753, 10.829], [0.986, 2.712, 8.516], [5.941, 8.342, 9.015], [6.418, 5.698, 6.415], [5.719, 9.681, 8.086], [3.292, 0.089, 10.754], [10.292, 8.728, 12.888], [4.353, 1.982, 8.094], [0.433, 1.247, 6.032], [5.031, 0.62, 5.984], [8.786, 10.09, 6.422], [10.075, 10.077, 12.146], [5.023, 8.589, 10.31], [3.615, 8.579, 12.433], [1.553, 7.498, 8.926], [9.752, 8.802, 6.159], [9.444, 0.815, 5.57], [1.853, 4.984, 5.593], [2.714, 3.99, 11.357], [0.133, 5.124, 10.218], [4.958, 8.088, 13.217], [0.98, 0.369, 11.875], [2.549, 2.468, 11.916], [6.079, 0.251, 13.529], [5.282, 2.501, 10.392], [0.121, 3.906, 9.163], [8.699, 10.322, 8.037], [7.508, 8.413, 9.439], [6.438, 5.066, 10.86], [6.14, 4.361, 13.438], [0.386, 6.593, 9.589], [1.536, 1.696, 9.638], [2.088, 3.343, 7.527], [1.275, 4.79, 11.355], [8.204, 9.926, 9.531], [4.455, 3.162, 9.179], [7.821, 2.862, 10.618], [6.381, 1.283, 12.34], [5.295, 6.881, 6.558], [6.293, 6.992, 18.375], [8.409, 0.83, 24.505], [8.081, 9.58, 22.691], [5.442, 6.357, 20.161], [8.359, 0.786, 18.396], [1.433, 7.717, 20.779], [10.85, 0.835, 24.454], [5.552, 9.586, 22.495], [9.447, 2.473, 18.587], [2.476, 4.26, 18.949], [1.718, 4.33, 22.98], [3.158, 4.329, 24.507], [5.599, 7.835, 24.453], [9.554, 6.08, 24.08], [8.91, 6.112, 18.95], [8.409, 4.33, 24.509], [2.831, 2.58, 22.692], [10.557, 2.462, 20.371], [10.259, 6.614, 17.135], [4.367, 0.667, 20.206], [8.227, 4.061, 18.778], [6.701, 0.803, 20.993], [3.159, 0.829, 24.506], [9.414, 4.21, 20.559], [5.934, 5.876, 15.679], [1.508, 0.887, 20.876], [8.081, 2.582, 22.693], [4.303, 6.08, 24.081], [4.304, 9.579, 24.08], [6.968, 4.332, 22.982], [1.076, 5.949, 18.793], [10.411, 6.016, 20.474], [10.714, 9.617, 20.332], [2.831, 9.58, 22.692], [3.958, 2.969, 19.307], [6.795, 7.81, 20.814], [7.126, 2.439, 19.224], [1.479, 4.312, 20.795], [1.437, 2.457, 18.84], [6.377, 4.527, 20.514], [9.477, 0.745, 20.406], [7.222, 4.221, 17.101], [5.599, 2.463, 20.387], [1.717, 0.83, 22.981], [9.555, 2.581, 24.082], [10.85, 4.336, 24.45], [10.804, 2.587, 22.496], [9.422, 7.909, 20.481], [8.409, 7.83, 24.506], [1.718, 7.83, 22.978], [9.554, 9.58, 24.081], [3.158, 7.829, 24.504], [10.802, 9.589, 22.495], [10.802, 6.089, 22.495], [5.636, 9.619, 20.434], [10.68, 2.516, 14.949], [1.892, 9.673, 19.063], [2.467, 7.66, 18.909], [2.831, 6.079, 22.692], [2.796, 0.992, 19.058], [6.968, 7.83, 22.98], [4.262, 8.215, 19.966], [6.968, 0.83, 22.98], [8.576, 7.69, 17.054], [8.081, 6.079, 22.694], [10.85, 7.835, 24.451], [3.646, 5.797, 19.522], [4.304, 2.579, 24.082], [5.553, 2.586, 22.498], [5.599, 4.334, 24.453], [5.599, 0.832, 24.452], [5.552, 6.089, 22.497], [4.544, 7.849, 14.737], [1.851, 9.502, 14.902], [8.944, 1.494, 14.82], [4.68, 0.42, 14.34], [8.15, 8.04, 18.908], [6.428, 4.029, 15.396], [7.008, 9.618, 18.954], [5.27, 0.738, 16.226], [3.694, 7.266, 17.294], [3.7, 0.745, 17.264], [5.636, 9.32, 16.557], [1.112, 7.926, 17.347], [9.957, 4.446, 17.289], [5.173, 2.741, 15.735], [7.113, 0.604, 14.736], [9.203, 0.72, 16.461], [10.885, 5.774, 15.322], [5.304, 7.472, 16.528], [8.611, 6.712, 13.362], [0.654, 4.036, 15.965], [8.073, 3.169, 14.81], [6.697, 1.116, 17.283], [2.257, 4.126, 16.877], [9.479, 9.498, 18.634]]}, "run_times": ["melt and quench of 2 cells with the learned potential PET-MAD, 64 runs (168 atoms): 2,110 to 6,771 s each on 4 vCPUs (AMD EPYC, Intel Xeon).", "r²SCAN relaxation, 128 runs (168 atoms): 144 to 1,174 s each on 16 vCPUs (AMD EPYC, Intel Xeon).", "HSE06 single point, 4 runs (168 atoms): 467 to 1,101 s each on 16 vCPUs (AMD EPYC)."]}